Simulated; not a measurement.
{"material": "amorphous Ta₀.₆B₀.₄O₂.₁ on 4H-SiC", "family": "amorphous insulators on GaN and silicon carbide", "design": {"channel": "4H-SiC", "host": "Ta", "guest": "B", "share": 0.4, "nitrogen": 0}, "what": "band alignment of amorphous Ta₀.₆B₀.₄O₂.₁ on 4H-SiC(0001)", "method": "The line-up is the mean of 10 stacks in r²SCAN, and the insulator's edges are the median of 6 vibrating cells in dielectric-dependent PBE0. All were quenched with the learned potential PET-MAD. The channel's edges are HSE06's, with spin–orbit coupling. The code is our DFT code, but for the channel's lattice and spin–orbit shift and the permittivity, which are VASP's. The interfaces are abrupt, with no interlayer. A stack has a gap if r²SCAN gives it over 0.3 eV at its one k-point. The others are averaged in, and the barriers are unsound if they are the majority. The optical permittivity is from r²SCAN in VASP.", "check_against_measurements": {"summary": "Barriers for holes were compared with 18 photoemission values from three groups, mostly of simple oxides on GaN. A change of insulator within one group's values was 0.63 eV off, against 1.03 eV for predicting no change, but among the metal oxides alone it was hardly better than predicting no change. Barriers for electrons failed the same check (1.6 eV off, no better than no change), and oxynitrides, the interface's own dipole and the other properties are unchecked.", "properties": {"barrier for holes": {"bar": "missed, with an error in a change of 0.63 eV, where 0.5 was allowed and predicting no change gives 1.03", "least_change_taken_as_resolved": "0.65 eV"}}, "failed": {"barrier for electrons": "an error in a change of 1.63 eV, against a bar of 0.50 and 1.60 for predicting no change"}}, "known_limit": "Against 12 measured cases on GaN and SiC, ten of this method's conduction edges were within about 0.8 eV, as often high as low. MgO's was about 3 eV too low, and that of an oxide of Al and Ti 1.5 eV too high. So a change in the barrier for electrons between insulators was no better than predicting none.", "caveats": ["By our own rule, a cell is partly crystallised if its cations' strongest Bragg peak is over half a perfect crystal's. Glassy ones have 0.15 to 0.4 of it, and some lie between.", "The hybrid's gaps of these glasses can miss those of real films by about 2 eV either way. Silica's is 9.9 eV against a measured 8.9 (Afanas'ev and Stesmans, 2000), and MgO's barriers on GaN are 2.3 eV for holes and 0.1 for electrons, against a measured 1.2 and 2.8 (Supardan and colleagues, 2019)."], "percent_of_stacks_with_a_gap": 100.0, "channel_gap_ev": 3.137, "values": {"electron_barrier_ev": 0.672, "hole_barrier_ev": 2.637, "insulator_gap_ev": 6.446, "density_g_cm3": 4.971, "optical_permittivity": 3.131}, "standard_errors_of_sampling": {"electron_barrier_ev": 0.112, "hole_barrier_ev": 0.079, "insulator_gap_ev": 0.118, "density_g_cm3": 0.086, "optical_permittivity": 0.054}, "partly_crystallised_but_counted_with_the_rest": {"stacks": "0 of 10", "cells_of_the_glass": "0 of 6"}, "definitions": "The barrier for holes is the channel's valence edge less the insulator's, and that for electrons is the insulator's conduction edge less the channel's. By our own rule, the glass's valence edge passes over one filled level for every 20 anions, which in oxides usually puts it 0.2 to 0.7 eV under the highest, and with nitrogen can put it further. Its conduction edge passes over up to as many empty levels that are spread over fewer than ten atoms.", "run_times": ["r²SCAN and HSE06 on the channel's crystal in our DFT code (8 atoms): 8 s on 16 vCPUs (Intel Xeon).", "melt, quench and vibrations of the glass with PET-MAD, 6 runs (105 atoms): 1,685 to 2,879 s each on 4 vCPUs (AMD EPYC).", "r²SCAN relaxation of the glass in our DFT code, 6 runs (105 atoms): 260 to 585 s each on 16 vCPUs (AMD EPYC, Intel Xeon).", "levels of the glass in our DFT code, once with HSE06 and twice with dielectric-dependent PBE0, 6 runs (105 atoms): 234 to 442 s each on 16 vCPUs (AMD EPYC).", "melt and quench of the insulator on the channel with PET-MAD, 10 runs (279 atoms): 723 to 2,339 s each on 16 vCPUs (AMD EPYC, Intel Xeon).", "r²SCAN relaxation of the stack in our DFT code, 10 runs (375 atoms): 193 to 416 s each on 16 vCPUs (AMD EPYC, Intel Xeon)."]}